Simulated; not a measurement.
{"formula": "PbInO(AsO4)", "space_group": "C2/c", "property": "effective masses", "method": {"name": "r²SCAN without spin–orbit coupling or phonons, as the bare bands' conductivity masses, averaged over each edge's carriers at 300 K", "program": "The DFT code and BoltzTraP2 26.3.1"}, "notes": ["A carrier's mass is the harmonic mean over directions.", "The distance to the next band is the least at one k-point, among the states within 0.1 eV of the edge.", "Spin–orbit coupling on its heavy atoms can change the masses markedly.", "Coordinates of k are in the reciprocal axes of the conventional cell.", "The remaining notes are on the crystal's structure and ground state.", "The gap in r²SCAN is typically 20 to 30% too narrow, by our tests.", "With spin–orbit coupling a gap in r²SCAN is usually too narrow, so it needn't be nearer the real one than the gap without."], "caution": "Some of these results are doubtful; see the notes after them.", "values": {"electron_mass_mₑ": 1.2, "electron_masses_by_direction_mₑ": {"at 10° from a": 0.81, "at 10° from the normal to the ab plane": 1.4, "along b": 1.8}, "electron_density_of_states_mass_mₑ": 3.2, "effective_density_of_conduction_states_at_300_K_per_cm3": 1.5e+20, "conduction_bottom_at": "near k = (0.3, 0.27, −0.19)", "distance_to_the_next_conduction_band_eV": 0.5, "hole_mass_mₑ": 4.0, "hole_masses_by_direction_mₑ": {"at 12° from [101]": 2.8, "along b": 3.1, "at 10° from [10−1]": 16}, "hole_density_of_states_mass_mₑ": 7.6, "effective_density_of_valence_states_at_300_K_per_cm3": 5.2e+20, "valence_top_at": "near k = (0.23, 0, −0.23)", "distance_to_the_next_valence_band_eV": 0.01}, "structure": {"cell": {"a": 7.079, "b": 9.679, "c": 7.335, "beta": 113.72}, "sites": [["Pb", "4e", 0, 0.3172, 0.25], ["In", "4a", 0, 0, 0], ["As", "4e", 0, 0.6816, 0.25], ["O", "4e", 0, 0.0855, 0.25], ["O", "8f", 0.106, 0.2159, 0.6247], ["O", "8f", 0.1781, 0.4171, 0.9243]], "relaxed_in": "r²SCAN", "starting_structure": "a calculated one from the Alexandria database"}, "ground_state": {"method": "r²SCAN", "program": "dft", "energy_above_hull_meV_per_atom": 2, "magnetic_order": "none"}, "notes_on_the_results": {"notes": ["HSE06 puts the valence top at Γ, so the holes' masses may differ from these."], "on_the_method": {"known_error": "We have no test on bands as narrow as its holes', whose masses depend strongly on the functional, and whose real carriers often hop as small polarons."}}, "run_times": {"this_property": ["r²SCAN single point with band energies, 5 runs (16 atoms, 45 k-points): from 11 s (bands at 77 k-points) to 35 s (bands at 320 k-points) on 16 vCPUs (Intel Xeon), summing to 1.8 min.", "r²SCAN single point with band energies (16 atoms, 45 k-points, bands at 2 k-points): 14 s on 4 vCPUs (Intel Xeon).", "BoltzTraP2, band interpolation and Boltzmann transport (16 atoms, 4 bands, 590 irreducible k-points): 8 s on 4 vCPUs (AMD EPYC).", "Together these used 31 vCPU-minutes."]}}